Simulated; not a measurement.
{"formula": "KPuSn2F8", "space_group": "P-1", "property": "orbital make-up of the electronic states", "method": {"name": "r²SCAN+U (U = 1 eV on Pu), with Löwdin's projections of the states", "program": "dft", "known_error": "We haven't tested it with a U on an f shell, and without a U another choice of orbitals often changes a share by 10 to 60% of itself, and typically moves a centre by 0.1 eV, or by 0.3 for an early metal's d and 0.7 for a metal's p."}, "notes": ["The DFT code projects the states on free atoms' orbitals, made orthogonal by Löwdin's method, and our own script averages over energy, so counts and shares are approximate.", "A shell's centre is the mean energy of the middle 80% of its filled states, over all its element's atoms, and its marks are the means around their 10% and 90% points. Its count includes its share of the bonds, so a formally empty shell has one too.", "What a shell has below the lowest energy that is counted, as in the 2s bands of N, O and F, is left out, so its count can be short.", "Energies are from the valence-band top, and states are counted down to −12 eV, or −17 for K 3p and Sn 5s. A shell may have gaps between its marks, so its centre is a mean and needn't be a level. Weight in a distant band can pull a mark far out, and the centre too.", "The U lowers the filled states of the shell that it acts on and raises the empty ones, so these figures depend on its size.", "In reality the 5f states of Pu are much changed by spin–orbit coupling and by correlation, which are left out, so their figures are only a rough guide.", "The shares of the highest filled and the lowest empty state are means over any states that are degenerate with them. Those within 0.3 eV can differ, since a flatter band nearby can outweigh that state.", "The rest of the states lies in shells that aren't named, such as most elements' outer s, or in no orbital, as between the atoms. Most metals' empty p shells aren't projected on, so their neighbours' counts and shares take in part of that weight.", "The d shell of Pu is wide enough to take in part of the neighbours' states, so its weight in the filled states can be too high.", "These states are calculated without spin–orbit coupling, which would split Sn 5p.", "The remaining notes are on the crystal's structure and ground state.", "With spin–orbit coupling a gap in r²SCAN+U is usually too narrow, so it needn't be nearer the real one than the gap without.", "r²SCAN+U can choose the wrong magnetic order, or give one to a crystal that really has none."], "caution": "The crystal's structure or ground state is in some doubt; see the notes after the results.", "values": {"filled_shells": {"K 3p": {"electrons_per_atom": 6.0, "centre_eV": -12.85, "lower_mark_eV": -12.9, "upper_mark_eV": -12.8}, "Pu 6d": {"electrons_per_atom": 0.9, "centre_eV": -5.76, "lower_mark_eV": -7.4, "upper_mark_eV": -4.1}, "Pu 5f": {"electrons_per_atom": 5.2, "centre_eV": -0.39, "lower_mark_eV": -2.5, "upper_mark_eV": 0.0}, "Sn 5s": {"electrons_per_atom": 1.7, "centre_eV": -4.57, "lower_mark_eV": -8.5, "upper_mark_eV": -1.8}, "Sn 5p": {"electrons_per_atom": 0.8, "centre_eV": -4.96, "lower_mark_eV": -6.8, "upper_mark_eV": -1.9}, "F 2p": {"electrons_per_atom": 5.6, "centre_eV": -5.21, "lower_mark_eV": -6.9, "upper_mark_eV": -4.1}}, "shares_within_0.3_eV_of_the_valence_band_top_percent": {"Pu 5f": 95, "F 2p": 4, "the rest": 1}, "shares_within_0.3_eV_of_the_conduction_band_bottom_percent": {"Pu 5f": 92, "Sn 5p": 3, "F 2p": 2, "the rest": 2}, "shares_of_the_highest_filled_state_percent": {"Pu 5f": 97, "F 2p": 2, "the rest": 1}, "shares_of_the_lowest_empty_state_percent": {"Pu 5f": 88, "Sn 5p": 7, "F 2p": 1, "the rest": 3}, "other_spins_edge_below_the_valence_band_top_eV": 1.61, "other_spins_edge_above_the_conduction_band_bottom_eV": 0.37, "top_and_bottom_have_opposite_spins": false}, "structure": {"cell": {"a": 4.253, "b": 6.18, "c": 8.236, "alpha": 85.92, "beta": 89.67, "gamma": 90.09}, "sites": [["K", "1a", 0, 0, 0], ["Pu", "1b", 0, 0, 0.5], ["Sn", "2i", 0.4958, 0.4632, 0.2462], ["F", "2i", 0.0041, 0.3017, 0.2765], ["F", "2i", 0.0043, 0.7973, 0.2882], ["F", "2i", 0.4979, 0.7329, 0.9452], ["F", "2i", 0.4987, 0.8172, 0.5714]], "relaxed_in": "r²SCAN+U (U = 1 eV on Pu)", "starting_structure": "a calculated one from the Alexandria database"}, "ground_state": {"method": "r²SCAN+U", "program": "dft", "energy_above_hull_meV_per_atom": 74, "magnetic_order": "ferromagnetic", "kind_of_order_is_decided_in_this_method": false}, "notes_on_the_results": {"notes": ["The highest energy at which K 3p holds most of the states is −12.80 eV, and the next band begins 3.95 eV above that.", "The remaining notes are on the crystal's structure and ground state.", "The crystal's relaxation moved far from the starting structure.", "The crystal's structure is within 0.1 Å of space group P2/m.", "The ground state's moments on plutonium are the spins alone, without the orbital moments that spin–orbit coupling brings. The real moments on plutonium, and their order, may be quite different, or they may vanish.", "The magnetic order is undecided, since the lowest states are too close to rank with confidence.", "The gap depends on the order: in r²SCAN+U and on the same k-points, another state, with opposed spins and no net moment, has a gap that is 0.07 eV wider.", "The electrons with a U may settle in several states, and this is the lowest that a search found in this cell."]}, "run_times": {"this_property": ["r²SCAN+U single point with density of states (12 atoms, 72 k-points, 819-point k-mesh for the density of states, spin-polarised): 1.8 min on 16 vCPUs (Intel Xeon)."]}}